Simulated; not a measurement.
{"formula": "CsTbBeSe3", "space_group": "Cmcm", "property": "band gap", "method": {"name": "HSE06, without phonons or spin–orbit coupling", "program": "our DFT code", "known_error": "In our tests on six semiconductors with 4f electrons in the core, HSE06's gap was narrower than the measured one, mostly an edge of absorption, by 0.35 eV on average and by up to 0.6."}, "notes": ["Real 4f levels can lie within the gap, and absorb light below it.", "Coordinates of k are in the reciprocal axes of the conventional cell.", "The remaining notes are on the crystal's structure and ground state.", "Tb is calculated as trivalent, with its 4f electrons held in the core, so their moment and levels are left out. Its PAW file is pslibrary's, regenerated with an added f projector that was set by agreement with VASP."], "values": {"band_gap_eV": 2.87, "gap_type": "indirect", "valence_top_at": "Γ", "conduction_bottom_at": "zone-boundary point k = (0, 1, 0)", "least_direct_gap_eV": 2.96, "least_direct_gap_at": "zone-boundary point k = (0, 1, 0)"}, "structure": {"cell": {"a": 4.035, "b": 15.787, "c": 10.812}, "sites": [["Cs", "4c", 0, 0.2634, 0.25], ["Tb", "4a", 0, 0, 0], ["Be", "4c", 0, 0.5423, 0.25], ["Se", "4c", 0, 0.9525, 0.25], ["Se", "8f", 0, 0.3836, 0.5749]], "relaxed_in": "r²SCAN+rVV10", "starting_structure": "a calculated one, made by putting other elements into a structure from the Materials Project or the Crystallography Open Database and relaxing it with the learned potential PET-OMat"}, "ground_state": {"method": "r²SCAN+rVV10", "program": "our DFT code", "energy_above_hull_meV_per_atom": 22, "band_gap_eV": 2.42, "magnetic_order_without_4f_moments": "none"}, "run_times": {"this_property": ["Our DFT code, HSE06 single point with band energies (12 atoms, 48 k-points, bands at 2 k-points): 2.4 min on 16 vCPUs (Intel Xeon)."]}}